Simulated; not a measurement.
{"formula": "CsKCuAs", "space_group": "P2_1/m", "property": "band gap", "method": {"name": "HSE06, without phonons or spin–orbit coupling, but for the values that name the coupling", "program": "dft", "known_error": "In our tests on 80 compounds of Cu or Ag, HSE06 missed the measured gap by 0.35 eV on average, and was usually too narrow."}, "notes": ["Coordinates of k are in the reciprocal axes of the conventional cell."], "values": {"band_gap_eV": 1.44, "gap_type": "direct", "valence_top_at": "zone-boundary point k = (0, 0, 0.5)", "conduction_bottom_at": "zone-boundary point k = (0, 0, 0.5)", "least_direct_gap_eV": 1.44, "band_gap_with_spin_orbit_eV": 1.43}, "structure": {"cell": {"a": 5.977, "b": 5.926, "c": 7.294, "beta": 111.47}, "sites": [["Cs", "2e", 0.4224, 0.25, 0.8257], ["K", "2e", 0.7745, 0.25, 0.5184], ["Cu", "2a", 0, 0, 0], ["As", "2e", 0.1582, 0.25, 0.2595]], "relaxed_in": "r²SCAN+rVV10", "starting_structure": "a calculated one from the Open Quantum Materials Database"}, "ground_state": {"method": "r²SCAN+rVV10", "program": "dft", "energy_above_hull_meV_per_atom": 0, "band_gap_eV": 0.95, "magnetic_order": "none"}, "notes_on_the_results": {"notes": ["The conduction bands are as low at Γ, to within 0.01 eV.", "The gap with spin–orbit coupling is HSE06's, less the 0.01 eV that the coupling takes from the gap in r²SCAN on this structure."]}, "run_times": {"this_property": ["HSE06 single point with band energies (8 atoms, 80 k-points, bands at 2 k-points): 14 s on 16 vCPUs (AMD EPYC).", "r²SCAN single point, 2 runs (8 atoms): 10 s (40 k-points) and 20 s (160 k-points) on 4 vCPUs (Intel Xeon).", "r²SCAN single point with band energies, 2 runs (8 atoms, 40 k-points): 17 s (bands at 24 k-points) and 31 s (bands at 107 k-points) on 4 vCPUs (Intel Xeon).", "r²SCAN+SOC single point with band energies (8 atoms, 40 k-points, with a search for the band edges over many further k-points): 32 s on 16 vCPUs (Intel Xeon).", "Together these used 17 vCPU-minutes.", "Of these, the runs added for a study of the band edges with spin–orbit coupling (methods run: r²SCAN, r²SCAN+SOC) used 14 vCPU-minutes.", "A calculation may also rest on runs that weren't added for it."]}}